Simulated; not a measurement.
{"material": "Si₀.₀₆₂₅Ge₀.₉₃₇₅/Si₀.₂₁₈₇₅Ge₀.₇₈₁₂₅ on Si₀.₀₆₂₅Ge₀.₉₃₇₅(110)", "family": "junctions of silicon, germanium and tin", "design": {"substrate": "Si0.0625Ge0.9375", "face": "110", "first": "Si0.0625Ge0.9375", "second": "Si0.21875Ge0.78125"}, "junction": "Si₀.₀₆₂₅Ge₀.₉₃₇₅/Si₀.₂₁₈₇₅Ge₀.₇₈₁₂₅ on Si₀.₀₆₂₅Ge₀.₉₃₇₅(110)", "substrate": "Si0.0625Ge0.9375", "face": "110", "method": "VASP. Each layer is strained to the substrate's lattice and relaxed in r²SCAN+rVV10. Its band edges are HSE06's, plus the shift that spin–orbit coupling gives the valence edge in r²SCAN. A superlattice of the two, relaxed in r²SCAN, lines them up. An alloy's conduction edge is the centre of its lowest unfolded valley. Its valence edge comes from the centre of its cell's three top levels, split again by the standard three-band formula, with its parents' calculated splitting under this strain and the cell's own strength of spin–orbit coupling.", "check_against_measurements": {"summary": "Against 19 measured junctions on (001), the barrier for holes missed by 0.10 eV on average, which passed narrowly. Most were measured by only one laboratory each, 17 have pure silicon as one side, and only three differ in tin, by up to 10%. The four barriers for electrons all join silicon to alloys with at most 35% germanium, so those in germanium-rich or tin alloys are unchecked, as are junctions of germanium with its tin alloys, the (110) face and the gaps.", "properties": {"barrier for holes": {"bar": "met", "least_change_taken_as_resolved": "0.2 eV"}, "barrier for electrons": {"bar": "missed, with only four measured junctions against the six needed, though those were 0.05 eV off on average", "least_change_taken_as_resolved": "0.2 eV"}}}, "limits": "The atoms are at rest and the interfaces abrupt. Each layer is taken as coherent and uniform, whether or not it could be grown so. This method's gaps are mostly too small, by up to about 0.3 eV in cubic III–V compounds, 0.5 in cubic II–VI ones and 0.9 in ZnO, so it can close a narrow gap that is really open. Against the centre of the top levels in cells of 256 atoms, in r²SCAN without spin–orbit coupling, an alloy's valence edge was mostly within 0.04 eV, but up to 0.12 too low in alloys of very unlike anions, whose highest, partly localised level lay up to 0.18 above it. The small cell also mixes the valleys, so the conduction edge can lie 0.3 eV above the cell's lowest level, and is then uncertain by about 0.1.", "definition": "A barrier is the step in energy that a carrier meets in passing from the first layer into the second, as the mean of the superlattice's two interfaces. For electrons it is the second layer's conduction edge less the first's, and for holes the first layer's valence edge less the second's.", "barriers_eV": {"HSE06": {"electrons": -0.014, "holes": 0.076}, "HSE06 with spin–orbit coupling": {"electrons": -0.014, "holes": 0.107}}, "alignment_as_calculated": "of type II, with electrons in the second layer and holes in the first, whose edges lie 0.77 eV apart, though its smaller barrier is near enough to zero for the method's error to change the type", "first_layer": {"material": "Si0.0625Ge0.9375", "cell": "one special quasirandom structure of 32 atoms", "unstrained_a_by_Vegards_law_A": 5.637, "mean_strain_in_plane_percent": 0.0, "strain_along_growth_axis_percent": -0.03, "mean_tensile_stress_in_plane_GPa": 0.0, "mean_bond_lengths_A": {"Ge–Ge": 2.445, "Si–Ge": 2.408}, "band_gap_eV": {"HSE06": 0.874, "HSE06 with spin–orbit coupling": 0.782}, "HSE06_valleys_above_conduction_edge_eV": {"L": [0.0, 0.0, 0.01, 0.0], "Δ": [0.17, 0.17, 0.16], "Γ": [0.21], "X": [0.35, 0.32, 0.31]}, "splitting_of_top_two_valence_bands_from_its_parents_under_this_strain_eV": 0.0, "small_cells_own_highest_level_above_the_valence_edge_eV": 0.002, "structure_before_relaxing": {"cell_A": [[7.972, 0.0, 0.0], [0.0, 11.274, 0.0], [0.0, 0.0, 7.972]], "symbols": ["Ge", "Si", "Ge", "Ge", "Ge", "Ge", "Ge", "Ge", "Ge", "Ge", "Ge", "Ge", "Ge", "Ge", "Ge", "Si", "Ge", "Ge", "Ge", "Ge", "Ge", "Ge", "Ge", "Ge", "Ge", "Ge", "Ge", "Ge", "Ge", "Ge", "Ge", "Ge"], "positions_A": [[0.0, 0.0, 0.996], [0.0, 1.409, 2.989], [1.993, 2.818, 2.989], [1.993, 4.228, 0.996], [0.0, 0.0, 4.982], [0.0, 1.409, 6.975], [1.993, 2.818, 6.975], [1.993, 4.228, 4.982], [0.0, 5.637, 0.996], [0.0, 7.046, 2.989], [1.993, 8.456, 2.989], [1.993, 9.865, 0.996], [0.0, 5.637, 4.982], [0.0, 7.046, 6.975], [1.993, 8.456, 6.975], [1.993, 9.865, 4.982], [3.986, 0.0, 0.996], [3.986, 1.409, 2.989], [5.979, 2.818, 2.989], [5.979, 4.228, 0.996], [3.986, 0.0, 4.982], [3.986, 1.409, 6.975], [5.979, 2.818, 6.975], [5.979, 4.228, 4.982], [3.986, 5.637, 0.996], [3.986, 7.046, 2.989], [5.979, 8.456, 2.989], [5.979, 9.865, 0.996], [3.986, 5.637, 4.982], [3.986, 7.046, 6.975], [5.979, 8.456, 6.975], [5.979, 9.865, 4.982]]}, "structure_after_relaxing": {"cell_A": [[7.972, 0.0, 0.0], [0.0, 11.274, 0.0], [0.0, 0.0, 7.97]], "symbols": ["Ge", "Si", "Ge", "Ge", "Ge", "Ge", "Ge", "Ge", "Ge", "Ge", "Ge", "Ge", "Ge", "Ge", "Ge", "Si", "Ge", "Ge", "Ge", "Ge", "Ge", "Ge", "Ge", "Ge", "Ge", "Ge", "Ge", "Ge", "Ge", "Ge", "Ge", "Ge"], "positions_A": [[0.001, 0.023, 1.024], [0.004, 1.403, 2.993], [1.965, 2.796, 2.989], [1.988, 4.222, 1.001], [0.028, 0.0, 4.954], [0.004, 1.403, 6.969], [1.992, 2.819, 6.974], [1.988, 4.222, 4.977], [0.005, 5.644, 0.996], [0.005, 7.053, 2.993], [1.993, 8.478, 3.016], [1.988, 9.871, 1.0], [-0.0, 5.637, 4.981], [0.005, 7.053, 6.969], [1.988, 8.485, 6.946], [1.989, 9.871, 4.977], [3.985, -0.0, 0.997], [3.981, 1.403, 2.993], [6.006, 2.789, 2.993], [5.984, 4.222, 1.001], [3.959, -0.023, 4.98], [3.981, 1.403, 6.969], [5.979, 2.812, 6.969], [5.983, 4.221, 4.977], [3.981, 5.637, 1.0], [3.981, 7.052, 2.993], [5.979, 8.455, 2.989], [5.984, 9.871, 1.0], [3.986, 5.63, 4.977], [3.981, 7.053, 6.969], [5.984, 8.461, 6.973], [5.984, 9.871, 4.977]]}}, "second_layer": {"material": "Si0.21875Ge0.78125", "cell": "one special quasirandom structure of 32 atoms", "unstrained_a_by_Vegards_law_A": 5.602, "mean_strain_in_plane_percent": 0.62, "strain_along_growth_axis_percent": -0.4, "mean_tensile_stress_in_plane_GPa": 1.3, "mean_bond_lengths_A": {"Ge–Ge": 2.45, "Si–Ge": 2.41, "Si–Si": 2.377}, "band_gap_eV": {"HSE06": 0.936, "HSE06 with spin–orbit coupling": 0.876}, "HSE06_valleys_above_conduction_edge_eV": {"L": [0.01, 0.0, 0.11, 0.09], "Δ": [0.05, 0.05, 0.07], "X": [0.18, 0.18, 0.15], "Γ": [0.5]}, "splitting_of_top_two_valence_bands_from_its_parents_under_this_strain_eV": 0.054, "small_cells_own_highest_level_above_the_valence_edge_eV": 0.012, "structure_before_relaxing": {"cell_A": [[7.972, 0.0, 0.0], [0.0, 11.274, 0.0], [0.0, 0.0, 7.893]], "symbols": ["Ge", "Si", "Ge", "Si", "Si", "Si", "Ge", "Ge", "Ge", "Si", "Ge", "Si", "Ge", "Ge", "Ge", "Ge", "Ge", "Ge", "Si", "Ge", "Ge", "Ge", "Ge", "Ge", "Ge", "Ge", "Ge", "Ge", "Ge", "Ge", "Ge", "Ge"], "positions_A": [[0.0, 0.0, 0.987], [0.0, 1.409, 2.96], [1.993, 2.818, 2.96], [1.993, 4.228, 0.987], [0.0, 0.0, 4.933], [0.0, 1.409, 6.906], [1.993, 2.818, 6.906], [1.993, 4.228, 4.933], [0.0, 5.637, 0.987], [0.0, 7.046, 2.96], [1.993, 8.456, 2.96], [1.993, 9.865, 0.987], [0.0, 5.637, 4.933], [0.0, 7.046, 6.906], [1.993, 8.456, 6.906], [1.993, 9.865, 4.933], [3.986, 0.0, 0.987], [3.986, 1.409, 2.96], [5.979, 2.818, 2.96], [5.979, 4.228, 0.987], [3.986, 0.0, 4.933], [3.986, 1.409, 6.906], [5.979, 2.818, 6.906], [5.979, 4.228, 4.933], [3.986, 5.637, 0.987], [3.986, 7.046, 2.96], [5.979, 8.456, 2.96], [5.979, 9.865, 0.987], [3.986, 5.637, 4.933], [3.986, 7.046, 6.906], [5.979, 8.456, 6.906], [5.979, 9.865, 4.933]]}, "structure_after_relaxing": {"cell_A": [[7.972, 0.0, 0.0], [0.0, 11.274, 0.0], [0.0, 0.0, 7.891]], "symbols": ["Ge", "Si", "Ge", "Si", "Si", "Si", "Ge", "Ge", "Ge", "Si", "Ge", "Si", "Ge", "Ge", "Ge", "Ge", "Ge", "Ge", "Si", "Ge", "Ge", "Ge", "Ge", "Ge", "Ge", "Ge", "Ge", "Ge", "Ge", "Ge", "Ge", "Ge"], "positions_A": [[0.023, 0.024, 0.99], [-0.017, 1.413, 2.976], [1.962, 2.809, 2.937], [1.977, 4.218, 0.992], [0.0, 0.053, 4.928], [0.007, 1.392, 6.887], [1.956, 2.815, 6.927], [1.98, 4.226, 4.928], [0.025, 5.627, 1.017], [0.008, 7.05, 2.95], [1.957, 8.465, 2.937], [1.979, 9.88, 0.996], [0.001, 5.657, 4.9], [0.005, 7.044, 6.912], [1.984, 8.488, 6.927], [1.954, 9.905, 4.923], [3.962, -0.027, 0.996], [4.006, 1.436, 2.951], [6.01, 2.783, 2.958], [5.997, 4.197, 1.016], [3.986, 0.003, 4.923], [3.977, 1.412, 6.913], [6.014, 2.786, 6.905], [5.993, 4.202, 4.901], [3.962, 5.592, 0.991], [3.977, 7.055, 2.955], [6.014, 8.435, 2.958], [5.992, 9.874, 0.99], [3.986, 5.62, 4.928], [3.981, 7.049, 6.909], [5.987, 8.457, 6.905], [6.018, 9.897, 4.927]]}}, "superlattice_before_relaxing": {"cell_A": [[7.972, 0.0, 0.0], [0.0, 11.274, 0.0], [0.0, 0.0, 31.721]], "symbols": ["Ge", "Si", "Ge", "Ge", "Ge", "Ge", "Ge", "Ge", "Ge", "Ge", "Ge", "Ge", "Ge", "Ge", "Ge", "Si", "Ge", "Ge", "Ge", "Ge", "Ge", "Ge", "Ge", "Ge", "Ge", "Ge", "Ge", "Ge", "Ge", "Ge", "Ge", "Ge", "Ge", "Si", "Ge", "Ge", "Ge", "Ge", "Ge", "Ge", "Ge", "Ge", "Ge", "Ge", "Ge", "Ge", "Ge", "Si", "Ge", "Ge", "Ge", "Ge", "Ge", "Ge", "Ge", "Ge", "Ge", "Ge", "Ge", "Ge", "Ge", "Ge", "Ge", "Ge", "Ge", "Si", "Ge", "Si", "Si", "Si", "Ge", "Ge", "Ge", "Si", "Ge", "Si", "Ge", "Ge", "Ge", "Ge", "Ge", "Ge", "Si", "Ge", "Ge", "Ge", "Ge", "Ge", "Ge", "Ge", "Ge", "Ge", "Ge", "Ge", "Ge", "Ge", "Ge", "Si", "Ge", "Si", "Si", "Si", "Ge", "Ge", "Ge", "Si", "Ge", "Si", "Ge", "Ge", "Ge", "Ge", "Ge", "Ge", "Si", "Ge", "Ge", "Ge", "Ge", "Ge", "Ge", "Ge", "Ge", "Ge", "Ge", "Ge", "Ge", "Ge"], "positions_A": [[0.001, 0.023, 1.024], [0.004, 1.403, 2.993], [1.965, 2.796, 2.989], [1.988, 4.222, 1.001], [0.028, 0.0, 4.954], [0.004, 1.403, 6.969], [1.992, 2.819, 6.974], [1.988, 4.222, 4.977], [0.005, 5.644, 0.996], [0.005, 7.053, 2.993], [1.993, 8.478, 3.016], [1.988, 9.871, 1.0], [7.972, 5.637, 4.981], [0.005, 7.053, 6.969], [1.988, 8.485, 6.946], [1.989, 9.871, 4.977], [3.985, 11.274, 0.997], [3.981, 1.403, 2.993], [6.006, 2.789, 2.993], [5.984, 4.222, 1.001], [3.959, 11.251, 4.98], [3.981, 1.403, 6.969], [5.979, 2.812, 6.969], [5.983, 4.221, 4.977], [3.981, 5.637, 1.0], [3.981, 7.052, 2.993], [5.979, 8.455, 2.989], [5.984, 9.871, 1.0], [3.986, 5.63, 4.977], [3.981, 7.053, 6.969], [5.984, 8.461, 6.973], [5.984, 9.871, 4.977], [0.001, 0.023, 8.993], [0.004, 1.403, 10.963], [1.965, 2.796, 10.958], [1.988, 4.222, 8.97], [0.028, 0.0, 12.923], [0.004, 1.403, 14.939], [1.992, 2.819, 14.943], [1.988, 4.222, 12.947], [0.005, 5.644, 8.966], [0.005, 7.053, 10.962], [1.993, 8.478, 10.985], [1.988, 9.871, 8.97], [7.972, 5.637, 12.951], [0.005, 7.053, 14.939], [1.988, 8.485, 14.916], [1.989, 9.871, 12.946], [3.985, 11.274, 8.966], [3.981, 1.403, 10.962], [6.006, 2.789, 10.963], [5.984, 4.222, 8.97], [3.959, 11.251, 12.95], [3.981, 1.403, 14.939], [5.979, 2.812, 14.939], [5.983, 4.221, 12.947], [3.981, 5.637, 8.97], [3.981, 7.052, 10.962], [5.979, 8.455, 10.959], [5.984, 9.871, 8.97], [3.986, 5.63, 12.946], [3.981, 7.053, 14.939], [5.984, 8.461, 14.943], [5.984, 9.871, 12.947], [0.023, 0.024, 16.929], [7.954, 1.413, 18.915], [1.962, 2.809, 18.877], [1.977, 4.218, 16.931], [0.0, 0.053, 20.867], [0.007, 1.392, 22.827], [1.956, 2.815, 22.867], [1.98, 4.226, 20.867], [0.025, 5.627, 16.957], [0.008, 7.05, 18.889], [1.957, 8.465, 18.876], [1.979, 9.88, 16.935], [0.001, 5.657, 20.84], [0.005, 7.044, 22.852], [1.984, 8.488, 22.866], [1.954, 9.905, 20.863], [3.962, 11.247, 16.936], [4.006, 1.436, 18.891], [6.01, 2.783, 18.897], [5.997, 4.197, 16.956], [3.986, 0.003, 20.863], [3.977, 1.412, 22.852], [6.014, 2.786, 22.845], [5.993, 4.202, 20.84], [3.962, 5.592, 16.93], [3.977, 7.055, 18.894], [6.014, 8.435, 18.897], [5.992, 9.874, 16.93], [3.986, 5.62, 20.867], [3.981, 7.049, 22.848], [5.987, 8.457, 22.844], [6.018, 9.897, 20.867], [0.023, 0.024, 24.82], [7.954, 1.413, 26.806], [1.962, 2.809, 26.768], [1.977, 4.218, 24.822], [0.0, 0.053, 28.758], [0.007, 1.392, 30.718], [1.956, 2.815, 30.758], [1.98, 4.226, 28.758], [0.025, 5.627, 24.848], [0.008, 7.05, 26.78], [1.957, 8.465, 26.767], [1.979, 9.88, 24.826], [0.001, 5.657, 28.731], [0.005, 7.044, 30.743], [1.984, 8.488, 30.757], [1.954, 9.905, 28.754], [3.962, 11.247, 24.827], [4.006, 1.436, 26.782], [6.01, 2.783, 26.788], [5.997, 4.197, 24.847], [3.986, 0.003, 28.754], [3.977, 1.412, 30.743], [6.014, 2.786, 30.736], [5.993, 4.202, 28.731], [3.962, 5.592, 24.821], [3.977, 7.055, 26.785], [6.014, 8.435, 26.788], [5.992, 9.874, 24.821], [3.986, 5.62, 28.758], [3.981, 7.049, 30.739], [5.987, 8.457, 30.735], [6.018, 9.897, 28.758]]}, "superlattice_after_relaxing": {"cell_A": [[7.972, 0.0, 0.0], [0.0, 11.274, 0.0], [0.0, 0.0, 31.721]], "symbols": ["Ge", "Si", "Ge", "Ge", "Ge", "Ge", "Ge", "Ge", "Ge", "Ge", "Ge", "Ge", "Ge", "Ge", "Ge", "Si", "Ge", "Ge", "Ge", "Ge", "Ge", "Ge", "Ge", "Ge", "Ge", "Ge", "Ge", "Ge", "Ge", "Ge", "Ge", "Ge", "Ge", "Si", "Ge", "Ge", "Ge", "Ge", "Ge", "Ge", "Ge", "Ge", "Ge", "Ge", "Ge", "Ge", "Ge", "Si", "Ge", "Ge", "Ge", "Ge", "Ge", "Ge", "Ge", "Ge", "Ge", "Ge", "Ge", "Ge", "Ge", "Ge", "Ge", "Ge", "Ge", "Si", "Ge", "Si", "Si", "Si", "Ge", "Ge", "Ge", "Si", "Ge", "Si", "Ge", "Ge", "Ge", "Ge", "Ge", "Ge", "Si", "Ge", "Ge", "Ge", "Ge", "Ge", "Ge", "Ge", "Ge", "Ge", "Ge", "Ge", "Ge", "Ge", "Ge", "Si", "Ge", "Si", "Si", "Si", "Ge", "Ge", "Ge", "Si", "Ge", "Si", "Ge", "Ge", "Ge", "Ge", "Ge", "Ge", "Si", "Ge", "Ge", "Ge", "Ge", "Ge", "Ge", "Ge", "Ge", "Ge", "Ge", "Ge", "Ge", "Ge"], "positions_A": [[0.001, 0.049, 0.989], [0.005, 1.402, 2.982], [1.963, 2.796, 2.994], [1.981, 4.21, 0.998], [0.028, -0.002, 4.946], [0.004, 1.402, 6.966], [1.991, 2.82, 6.979], [1.987, 4.223, 4.981], [0.003, 5.639, 1.005], [0.005, 7.055, 2.997], [1.992, 8.483, 3.025], [1.983, 9.88, 1.012], [7.971, 5.639, 4.986], [0.004, 7.053, 6.976], [1.987, 8.486, 6.954], [1.989, 9.87, 4.986], [3.985, 11.278, 1.004], [3.979, 1.402, 3.002], [6.007, 2.785, 2.999], [5.99, 4.212, 1.004], [3.957, 11.25, 4.988], [3.98, 1.403, 6.975], [5.979, 2.812, 6.974], [5.983, 4.221, 4.98], [3.983, 5.624, 0.999], [3.979, 7.05, 2.989], [5.979, 8.458, 2.991], [5.988, 9.883, 1.009], [3.986, 5.633, 4.979], [3.98, 7.053, 6.973], [5.983, 8.463, 6.978], [5.982, 9.87, 4.981], [0.0, 0.025, 8.995], [0.003, 1.401, 10.968], [1.963, 2.793, 10.967], [1.987, 4.221, 8.979], [0.032, 0.001, 12.931], [0.016, 1.403, 14.95], [1.991, 2.845, 14.976], [1.988, 4.219, 12.955], [0.004, 5.645, 8.974], [0.003, 7.054, 10.971], [1.993, 8.478, 10.994], [1.987, 9.871, 8.979], [7.975, 5.637, 12.959], [0.015, 7.05, 14.95], [1.989, 8.507, 14.939], [1.989, 9.87, 12.953], [3.984, 11.274, 8.972], [3.982, 1.404, 10.966], [6.007, 2.79, 10.971], [5.984, 4.221, 8.977], [3.954, 11.255, 12.953], [3.97, 1.4, 14.946], [5.98, 2.798, 14.95], [5.983, 4.219, 12.96], [3.981, 5.636, 8.974], [3.982, 7.053, 10.965], [5.978, 8.459, 10.963], [5.984, 9.873, 8.974], [3.983, 5.631, 12.947], [3.972, 7.046, 14.944], [5.983, 8.445, 14.937], [5.982, 9.872, 12.952], [0.025, 0.001, 16.964], [7.954, 1.412, 18.926], [1.962, 2.807, 18.871], [1.983, 4.228, 16.935], [0.001, 0.056, 20.874], [0.008, 1.391, 22.83], [1.955, 2.814, 22.862], [1.98, 4.224, 20.862], [0.028, 5.631, 16.949], [0.009, 7.049, 18.885], [1.958, 8.462, 18.867], [1.984, 9.872, 16.923], [0.002, 5.656, 20.834], [0.006, 7.044, 22.847], [1.985, 8.49, 22.858], [1.953, 9.907, 20.853], [3.962, 11.243, 16.928], [4.008, 1.436, 18.882], [6.012, 2.784, 18.891], [5.992, 4.204, 16.953], [3.987, 0.003, 20.856], [3.977, 1.412, 22.849], [6.016, 2.785, 22.841], [5.994, 4.2, 20.836], [3.961, 5.603, 16.931], [3.978, 7.058, 18.897], [6.015, 8.433, 18.894], [5.989, 9.864, 16.919], [3.987, 5.617, 20.865], [3.981, 7.049, 22.846], [5.989, 8.458, 22.841], [6.021, 9.898, 20.863], [0.025, 0.024, 24.82], [7.955, 1.414, 26.802], [1.961, 2.81, 26.758], [1.976, 4.217, 24.815], [-0.003, 0.053, 28.75], [-0.003, 1.391, 30.706], [1.956, 2.79, 30.726], [1.979, 4.227, 28.748], [0.026, 5.626, 24.842], [0.01, 7.05, 26.772], [1.955, 8.467, 26.76], [1.979, 9.88, 24.818], [-0.002, 5.658, 28.721], [-0.004, 7.047, 30.732], [1.983, 8.469, 30.734], [1.952, 9.908, 28.748], [3.961, 11.246, 24.823], [4.006, 1.436, 26.778], [6.012, 2.78, 26.779], [5.997, 4.196, 24.841], [3.989, -0.001, 28.749], [3.988, 1.416, 30.734], [6.015, 2.798, 30.724], [5.994, 4.203, 28.715], [3.961, 5.591, 24.819], [3.975, 7.056, 26.782], [6.015, 8.431, 26.784], [5.993, 9.874, 24.819], [3.989, 5.619, 28.755], [3.99, 7.056, 30.733], [5.988, 8.474, 30.739], [6.021, 9.897, 28.75]]}, "run_times": ["r²SCAN+rVV10 relaxation of a strained layer in VASP, 2 runs (32 atoms): 1,124 to 2,745 s each on 16 vCPUs (AMD EPYC).", "r²SCAN and HSE06 levels of a strained layer in VASP, 2 runs (32 atoms): 2,152 to 2,963 s each on 16 vCPUs (AMD EPYC).", "r²SCAN levels of a strained layer, without and with spin–orbit coupling, in VASP, 2 runs (32 atoms): 812 to 913 s each on 16 vCPUs (AMD EPYC, Intel Xeon).", "r²SCAN relaxation of the superlattice in VASP (128 atoms): 3,862 s on 60 vCPUs (Intel Xeon)."]}